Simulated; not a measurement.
{"series": "CH₃OH splitting across the bonds of amorphous La₂Si₂O₇", "what_changes": "the bond", "about": "These values are gathered from the members' own records, and the series may have further members that aren't given here. A pair of members is compared in the methods that have both. The methods disagree on it if two put it in opposite orders, each by more than any stated margin, and it's otherwise too close to tell if one is within that margin. Signs are counted likewise. A percentage is null where the mean size is within the margin. Agreement between methods doesn't show that they're right.", "quantities": [{"quantity": "the lowest top over the free gas, in eV", "methods_and_checks": ["Plane-wave PAW DFT in VASP 6.6.1, at Γ, in periodic amorphous cells with no surface, which a learned potential quenched or annealed and DFT relaxed. The learned potential PET-MAD searched the bonds, and r²SCAN+rVV10 repeated a few. The other methods are single points at its structures. A molecule H–Y splits across a bond M–X, to give M–Y and X–H. It reacts, with no second one to help it, and energies have no zero-point term. A top is a path's highest saddle, and its barrier counts from the lowest minimum found before it, inside the film. A lowest value is among the few bonds that DFT repeated, and a typical one is a mean over about three near the potential's median. Energies over the free gas include the strain of making room in a cell of fixed volume, which a surface would spare, and which can outweigh the bonds' own energies in a dense film or for a large molecule. At a metal, Y usually ends among several cations, of which M is only one and needn't be the nearest, so a film's different bonds can give much the same products. In a silicate X may have no second Si, so that the reaction there cuts no bridge between two Si. These reactions missed our thin check against measurements: the lowest energies of reaction were about 1.1 eV (530%) too low, the measured ones lay between our lowest and typical ones, and one of three orders was wrong. In small molecules all four functionals put such tops about 0.2 eV (15%) under CCSD(T)'s, so their agreement doesn't bound the error. A typical value is also unsure by about 0.2 eV (11 to 27%), from the choice of bonds. In films with a metal, a harder search moved values by up to 0.4 eV (about half their size), and a large molecule's typical ones by far more."], "members": [{"member": "La–O", "note": "Of the 5 bonds studied, the molecule falls apart from a start with the bond already open at 1. The lowest start from which it falls apart lies about 1.4 eV over the free gas, in r²SCAN+rVV10.", "r²SCAN+rVV10": -0.6, "r²SCAN": -0.11, "rev-vdW-DF2": -0.42, "PBE0-D3(BJ)": -0.55}, {"member": "Si–O", "note": "Of the 5 bonds studied, the molecule splits at another bond first at 2.", "r²SCAN+rVV10": -0.08, "rev-vdW-DF2": 0.08, "PBE0-D3(BJ)": 0.08}]}, {"quantity": "the barrier at the bond with the lowest top, in eV", "methods_and_checks": ["Plane-wave PAW DFT in VASP 6.6.1, at Γ, in periodic amorphous cells with no surface, which a learned potential quenched or annealed and DFT relaxed. The learned potential PET-MAD searched the bonds, and r²SCAN+rVV10 repeated a few. The other methods are single points at its structures. A molecule H–Y splits across a bond M–X, to give M–Y and X–H. It reacts, with no second one to help it, and energies have no zero-point term. A top is a path's highest saddle, and its barrier counts from the lowest minimum found before it, inside the film. A lowest value is among the few bonds that DFT repeated, and a typical one is a mean over about three near the potential's median. Energies over the free gas include the strain of making room in a cell of fixed volume, which a surface would spare, and which can outweigh the bonds' own energies in a dense film or for a large molecule. At a metal, Y usually ends among several cations, of which M is only one and needn't be the nearest, so a film's different bonds can give much the same products. In a silicate X may have no second Si, so that the reaction there cuts no bridge between two Si. These reactions missed our thin check against measurements: the lowest energies of reaction were about 1.1 eV (530%) too low, the measured ones lay between our lowest and typical ones, and one of three orders was wrong. In small molecules all four functionals put such tops about 0.2 eV (15%) under CCSD(T)'s, so their agreement doesn't bound the error. A typical value is also unsure by about 0.2 eV (11 to 27%), from the choice of bonds. In films with a metal, a harder search moved values by up to 0.4 eV (about half their size), and a large molecule's typical ones by far more."], "members": [{"member": "La–O", "note": "Of the 5 bonds studied, the molecule falls apart from a start with the bond already open at 1.", "rev-vdW-DF2": 0.4, "PBE0-D3(BJ)": 0.46}, {"member": "Si–O", "note": "Of the 5 bonds studied, the molecule splits at another bond first at 2.", "r²SCAN+rVV10": 1.02, "r²SCAN": 1.03, "rev-vdW-DF2": 0.96, "PBE0-D3(BJ)": 1.09}]}, {"quantity": "the lowest energy of reaction, in eV", "methods_and_checks": ["Plane-wave PAW DFT in VASP 6.6.1, at Γ, in periodic amorphous cells with no surface, which a learned potential quenched or annealed and DFT relaxed. The learned potential PET-MAD searched the bonds, and r²SCAN+rVV10 repeated a few. The other methods are single points at its structures. A molecule H–Y splits across a bond M–X, to give M–Y and X–H. It reacts, with no second one to help it, and energies have no zero-point term. A top is a path's highest saddle, and its barrier counts from the lowest minimum found before it, inside the film. A lowest value is among the few bonds that DFT repeated, and a typical one is a mean over about three near the potential's median. Energies over the free gas include the strain of making room in a cell of fixed volume, which a surface would spare, and which can outweigh the bonds' own energies in a dense film or for a large molecule. At a metal, Y usually ends among several cations, of which M is only one and needn't be the nearest, so a film's different bonds can give much the same products. In a silicate X may have no second Si, so that the reaction there cuts no bridge between two Si. These reactions missed our thin check against measurements: the lowest energies of reaction were about 1.1 eV (530%) too low, the measured ones lay between our lowest and typical ones, and one of three orders was wrong. In small molecules all four functionals put such tops about 0.2 eV (15%) under CCSD(T)'s, so their agreement doesn't bound the error. A typical value is also unsure by about 0.2 eV (11 to 27%), from the choice of bonds. In films with a metal, a harder search moved values by up to 0.4 eV (about half their size), and a large molecule's typical ones by far more."], "members": [{"member": "La–O", "note": "M and X stay bonded.", "r²SCAN+rVV10": -1.16, "r²SCAN": -0.66, "rev-vdW-DF2": -0.92, "PBE0-D3(BJ)": -1.03}, {"member": "Si–O", "note": "With the gas taken from the path's start, the film relaxes to a form 0.27 eV over its first, so energies over the bare film may be too high by as much, and the barrier off by as much.", "r²SCAN+rVV10": -0.87, "r²SCAN": -0.34, "rev-vdW-DF2": -0.62, "PBE0-D3(BJ)": -0.75}], "agreement": {"margin": 0.1, "all methods": {"on_each_member's_sign": {"agree": 2, "disagree": 0}, "on_each_pair's_order": {"agree": 1, "disagree": 0}}, "r²SCAN against r²SCAN+rVV10": {"on_each_member's_sign": {"agree": 2, "disagree": 0}, "on_each_pair's_order": {"agree": 1, "disagree": 0}, "mean_difference": 0.515, "mean_absolute_difference_as_percent_of_the_mean_size": 50.7, "mean_absolute_difference_in_changes_between_members_as_percent_of_their_mean_size": 10.3}, "rev-vdW-DF2 against r²SCAN+rVV10": {"on_each_member's_sign": {"agree": 2, "disagree": 0}, "on_each_pair's_order": {"agree": 1, "disagree": 0}, "mean_difference": 0.245, "mean_absolute_difference_as_percent_of_the_mean_size": 24.1, "mean_absolute_difference_in_changes_between_members_as_percent_of_their_mean_size": 3.4}, "PBE0-D3(BJ) against r²SCAN+rVV10": {"on_each_member's_sign": {"agree": 2, "disagree": 0}, "on_each_pair's_order": {"agree": 1, "disagree": 0}, "mean_difference": 0.125, "mean_absolute_difference_as_percent_of_the_mean_size": 12.3, "mean_absolute_difference_in_changes_between_members_as_percent_of_their_mean_size": 3.4}}}, {"quantity": "a typical energy of reaction, in eV", "methods_and_checks": ["Plane-wave PAW DFT in VASP 6.6.1, at Γ, in periodic amorphous cells with no surface, which a learned potential quenched or annealed and DFT relaxed. The learned potential PET-MAD searched the bonds, and r²SCAN+rVV10 repeated a few. The other methods are single points at its structures. A molecule H–Y splits across a bond M–X, to give M–Y and X–H. It reacts, with no second one to help it, and energies have no zero-point term. A top is a path's highest saddle, and its barrier counts from the lowest minimum found before it, inside the film. A lowest value is among the few bonds that DFT repeated, and a typical one is a mean over about three near the potential's median. Energies over the free gas include the strain of making room in a cell of fixed volume, which a surface would spare, and which can outweigh the bonds' own energies in a dense film or for a large molecule. At a metal, Y usually ends among several cations, of which M is only one and needn't be the nearest, so a film's different bonds can give much the same products. In a silicate X may have no second Si, so that the reaction there cuts no bridge between two Si. These reactions missed our thin check against measurements: the lowest energies of reaction were about 1.1 eV (530%) too low, the measured ones lay between our lowest and typical ones, and one of three orders was wrong. In small molecules all four functionals put such tops about 0.2 eV (15%) under CCSD(T)'s, so their agreement doesn't bound the error. A typical value is also unsure by about 0.2 eV (11 to 27%), from the choice of bonds. In films with a metal, a harder search moved values by up to 0.4 eV (about half their size), and a large molecule's typical ones by far more."], "members": [{"member": "La–O", "note": "It's over 3 bonds.", "r²SCAN+rVV10": 1.01, "r²SCAN": 1.5, "rev-vdW-DF2": 1.26, "PBE0-D3(BJ)": 0.95}, {"member": "Si–O", "note": "It's over 3 bonds.", "r²SCAN+rVV10": 1.2, "r²SCAN": 1.69, "rev-vdW-DF2": 1.44, "PBE0-D3(BJ)": 1.15}], "agreement": {"margin": 0.1, "all methods": {"on_each_member's_sign": {"agree": 2, "disagree": 0}, "on_each_pair's_order": {"agree": 1, "disagree": 0}}, "r²SCAN against r²SCAN+rVV10": {"on_each_member's_sign": {"agree": 2, "disagree": 0}, "on_each_pair's_order": {"agree": 1, "disagree": 0}, "mean_difference": 0.49, "mean_absolute_difference_as_percent_of_the_mean_size": 44.3, "mean_absolute_difference_in_changes_between_members_as_percent_of_their_mean_size": 0.0}, "rev-vdW-DF2 against r²SCAN+rVV10": {"on_each_member's_sign": {"agree": 2, "disagree": 0}, "on_each_pair's_order": {"agree": 1, "disagree": 0}, "mean_difference": 0.245, "mean_absolute_difference_as_percent_of_the_mean_size": 22.2, "mean_absolute_difference_in_changes_between_members_as_percent_of_their_mean_size": 5.3}, "PBE0-D3(BJ) against r²SCAN+rVV10": {"on_each_member's_sign": {"agree": 2, "disagree": 0}, "on_each_pair's_order": {"agree": 1, "disagree": 0}, "mean_difference": -0.055, "mean_absolute_difference_as_percent_of_the_mean_size": 5.0, "mean_absolute_difference_in_changes_between_members_as_percent_of_their_mean_size": 5.3}}}]}